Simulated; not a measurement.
{"formula": "Zr7P4", "space_group": "C2/m", "property": "surface energy and work function", "of": {"face": "(1 0 0)", "termination": "Zr, with Zr at 0.14 Å and ZrP at 0.42 Å beneath it as cut"}, "method": {"name": "r²SCAN on a slab", "program": "dft", "known_error": "In our r²SCAN tests, work functions were 0.2 eV too low on average and up to 0.7 (37 faces of 16 crystals), and five elements' mean surface energies within 21% of measurement; compounds' are untested."}, "notes": ["The surface stress is rough: in our test on one face of a metal, it went from 0.8 to 1.9 N/m with the mesh and the thickness.", "The cut breaks 29.8 Zr–Zr (3.10 to 3.57 Å) and 18.6 Zr–P (2.68 to 3.11 Å) bonds per nm², for the two new faces together.", "The slab is bare and stoichiometric. A learned potential (PET-OMat) chose its cut and starting positions, from which r²SCAN relaxed it. A reconstruction may have been missed, and no other thickness was tried."], "values": {"surface_energy_J_per_m2": 1.89, "work_function_eV": 3.41, "tensile_surface_stress_averaged_over_directions_N_per_m": 2.9, "outer_atoms_move_out_from_slab_middle_A": {"Zr": -0.04}}, "structure": {"cell": {"a": 15.841, "b": 3.627, "c": 14.821, "beta": 104.94}, "sites": [["Zr", "2a", 0, 0, 0], ["Zr", "2d", 0, 0.5, 0.5], ["Zr", "4i", 0.0042, 0, 0.6669], ["Zr", "4i", 0.1767, 0, 0.5421], ["Zr", "4i", 0.1951, 0, 0.3102], ["Zr", "4i", 0.2046, 0, 0.7964], ["Zr", "4i", 0.3402, 0, 0.03], ["Zr", "4i", 0.4315, 0, 0.8334], ["P", "4i", 0.0628, 0, 0.8526], ["P", "4i", 0.1777, 0, 0.1112], ["P", "4i", 0.3693, 0, 0.3406], ["P", "4i", 0.3741, 0, 0.6008]], "relaxed_in": "r²SCAN", "starting_structure": "a calculated one from the Materials Project", "slab": {"atoms": 44, "thickness_A": 15.3, "surface_cell": {"a": 3.63, "b": 14.82, "gamma": 90.0}}}, "ground_state": {"method": "r²SCAN", "program": "dft", "energy_above_hull_meV_per_atom": 0, "magnetic_order": "none"}, "run_times": {"this_property": ["The learned potential PET-OMat, first guess at the structure, which DFT may not use (22 atoms): 11 s on 4 vCPUs (AMD EPYC).", "The learned potential PET-OMat, screening and relaxations of candidate slabs, 4 runs: from 8 s (at most 112 atoms) to 4.1 min (at most 112 atoms, 12 faces) on 16 vCPUs (AMD EPYC), summing to 6.6 min.", "r²SCAN relaxation in a fixed cell, 3 runs (cell with vacuum): from 67 s (22 atoms, 50 k-points, 6 steps) to 5.6 min (132 atoms, 9 k-points, 7 steps) on 16 vCPUs (Intel Xeon), summing to 7.9 min.", "r²SCAN single point, 6 runs: from 87 s (22 atoms, 105 k-points, cell with vacuum) to 6.4 min (132 atoms, 16 k-points, cell with vacuum) on 16 vCPUs (Intel Xeon), summing to 16 min.", "Together these used 8.0 vCPU-hours.", "These runs were for 3 cuts of its faces together."]}}